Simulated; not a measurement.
{"formula": "La3Zn9Ga2", "space_group": "Immm", "property": "plasma frequency and Fermi velocity", "method": {"name": "r²SCAN", "program": "The DFT code and BoltzTraP2 26.3.1", "known_error": "In our tests on 28 metals, its plasma frequencies missed the measured ones by 13% in the median and were mostly too high, most of all in the magnets Fe and FeSn, at 1.7 and 2.6 times the measured."}, "notes": ["BoltzTraP2 interpolated the bands from 6581 irreducible k-points. The sums over the Fermi surface are at 300 K, without spin–orbit coupling. The plasma frequency is Drude's, unscreened. All electrons are taken to have one mean free path λ, which isn't calculated. Correlations that make electrons heavier are left out."], "structure": {"cell": {"a": 4.462, "b": 9.352, "c": 13.154}, "sites": [["La", "2a", 0, 0, 0], ["La", "4i", 0, 0, 0.3052], ["Zn", "2d", 0.5, 0, 0.5], ["Zn", "8l", 0, 0.2768, 0.1428], ["Zn", "8l", 0, 0.3643, 0.3403], ["Ga", "4h", 0, 0.2105, 0.5]], "relaxed_in": "r²SCAN", "starting_structure": "a calculated one from the Alexandria database"}, "values": {"plasma_frequency_eV": 3.39, "rms_fermi_velocity_1e5_m_per_s": 3.94, "resistivity_times_mean_free_path_1e-16_ohm_m2": 18.5, "lowest_plasma_frequency_eV": 2.81, "highest_plasma_frequency_eV": 3.8, "resistivity_times_mean_free_path_along_best_axis_1e-16_ohm_m2": 14.7, "resistivity_times_mean_free_path_along_worst_axis_1e-16_ohm_m2": 25.5}, "ground_state": {"method": "r²SCAN", "program": "dft", "energy_above_hull_meV_per_atom": 87, "magnetic_order": "none"}, "notes_on_the_results": {"notes": ["The plasma frequency is 3.80 eV along a, 3.50 along b and 2.81 along c, with a root mean square of 3.39. On their own k-mesh, these sums have 0.56 states per eV and atom at the Fermi level.", "The resistivity times λ is 14.7 × 10⁻¹⁶ Ω m² along a, 18.3 along b and 25.5 along c, with a harmonic mean of 18.5."]}, "run_times": {"this_property": ["r²SCAN single point with band energies, 15 runs (14 atoms, 189 k-points): from 16 s (bands at 135 k-points) to 74 s (bands at 1,646 k-points) on 16 vCPUs, summing to 11 min.", "BoltzTraP2, band interpolation and Boltzmann transport, 5 runs (14 atoms, 8 bands): from 3 s (54 irreducible k-points) to 37 s (2,349 irreducible k-points) on 4 vCPUs (AMD EPYC), summing to 58 s.", "BoltzTraP2, band interpolation and Boltzmann transport (14 atoms, 8 bands, 6,581 irreducible k-points): 3.1 min on 32 vCPUs (AMD EPYC).", "Together these used 4.7 vCPU-hours."]}}